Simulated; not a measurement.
{"formula": "MgZr5Zn3", "space_group": "P6_3/mcm", "property": "a calculation that gave no result", "of": {"calculation": "magnetocrystalline anisotropy", "settings": {"functional": "r2SCAN", "self-consistent": false}}, "method": {"name": "magnetocrystalline anisotropy, for the crystal as relaxed in r²SCAN", "program": "dft"}, "notes": ["The remaining notes are on the crystal's structure and ground state.", "r²SCAN can give a metal moments that are too large, or that the real one lacks, and can choose the wrong order."], "structure": {"cell": {"a": 8.339, "c": 5.903}, "sites": [["Mg", "2b", 0, 0, 0], ["Zr", "4d", "1/3", "2/3", 0], ["Zr", "6g", 0.3297, 0, 0.25], ["Zn", "6g", 0.6613, 0, 0.25]], "relaxed_in": "r²SCAN", "starting_structure": "a calculated one from the Alexandria database"}, "ground_state": {"method": "r²SCAN", "program": "dft", "energy_above_hull_meV_per_atom": 25, "magnetic_order": "antiferromagnetic"}, "notes_on_the_results": {"notes": ["The anisotropy is not settled, since the spins' response to spin–orbit coupling could not be solved."]}, "run_times": {"this_calculation": ["r²SCAN single point with force-theorem magnetic anisotropy, stopped by an error (18 atoms, 175 k-points, spin-polarised): 2.3 min on 16 vCPUs (Intel Xeon)."]}}